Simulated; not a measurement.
{"material": "amorphous Si₉₁Mg₉ oxynitride with 14% N", "family": "silicate glasses and oxynitrides", "design": {"base": "Si", "second": "Mg", "second_percent": 9, "third": null, "third_percent": 0, "fourth": null, "fourth_percent": 0, "nitrogen": 14}, "nominal_atomic_percent": {"Mg": 3.23, "N": 8.97, "O": 55.12, "Si": 32.67}, "method": "One cell of this glass, which learned potentials quenched from the melt and DFT then relaxed. One cell's values scatter about the glass's. Springs kept the hot anions from pairing. So fast a quench leaves more disorder than a real glass has, and the composition may really crystallise or unmix. VASP then calculated the cells in r²SCAN+rVV10 at one k-point, without spin. A cell counts as relaxed if no force is over 0.15 eV/Å. A learned potential proposes how the ions follow a strain or a field, and directions in which it slides are pinned. That can leave one cell's modulus a fifth too high. The moduli are Voigt's averages, an upper bound. Neighbours are counted within 1.32 times the cation's usual distance to its three nearest anions, and their means are over the cations. The mean bond length averages each kind of bond's median. The formation energy is from the elements' crystals and molecules, whose runs had their own cutoff and k-meshes, with no correction. The electrons' responses are plain r²SCAN's. The spectrum is of independent electrons on a finer mesh, with the empty bands raised by HSE06's shift. Tauc's line is fitted where α is 30,000 to 200,000 per cm, and no gap is given where it ends well below the cells' lowest transitions. The index is at 633 nm, from ε∞ in a finite field, with that spectrum's dispersion.", "check_against_measurements": {"summary": "Against measurements on dense films and bulk glasses of oxides and oxynitrides, this method's mean error, and its root-mean-square error in a change, were: density 1% low and 5% (45 cases); Young's modulus 18% low and 21% (29 cases); index 1% high and 3% (34 cases); dielectric constant κ 3% low and 37% (76 cases); Tauc gap 13% low and 23% (31 cases, and 1 with no value). Over amorphous materials of all sorts, they were 1% high and 2% for 50 bond lengths, and 1% high and 13% for 53 coordination numbers. No formation energy or thermal conductivity was compared.", "properties": {"density": {"bar": "met", "least_change_taken_as_resolved": "12%"}, "Young's modulus": {"bar": "missed, with an error in a change of 21% (23% among films), against a bar of 11% and 64% for predicting no change", "least_change_taken_as_resolved": "26%"}, "refractive index": {"bar": "missed, with an error in a change of 4.1% among films, against a bar of 3.5% and 19% for predicting no change", "least_change_taken_as_resolved": "7%"}, "dielectric constant κ": {"bar": "missed, with an error in a change of 37% (45% among films), against a bar of 15% and 90% for predicting no change", "least_change_taken_as_resolved": "45%"}, "Tauc gap": {"bar": "missed, with an error in a change of 23%, against a bar of 9% and 39% for predicting no change", "least_change_taken_as_resolved": "26%"}, "mean bond length": {"bar": "missed, with an error in a change of 2.7% among films, against a bar of 2% and 22% for predicting no change", "least_change_taken_as_resolved": "4%"}, "mean coordination number": {"bar": "missed, with an error in a change of 13% (15% among films), against a bar of 10% and 69% for predicting no change", "least_change_taken_as_resolved": "17%"}}}, "atoms_in_the_cell": {"Mg": 3, "N": 8, "O": 53, "Si": 31}, "density_g_per_cm3": 2.421, "youngs_modulus_gpa": 80.847, "mean_coordination": 4.088, "mean_bond_length_angstrom": 1.687, "formation_energy_ev_per_atom": -2.664, "static_dielectric_constant": 4.808, "refractive_index": 1.554, "tauc_gap_ev": 6.591, "bulk_modulus_gpa": 48.018, "shear_modulus_gpa": 33.151, "electronic_dielectric_constant": 2.383, "hse06_gap_between_levels_at_gamma_ev": 5.263, "failures": [], "structure_from_the_learned_potential": {"cubic_cell_side_angstrom": 10.947, "positions_angstrom": {"Mg": [[4.831, 3.352, 10.395], [5.429, 8.212, 8.444], [8.047, 3.098, 8.577]], "N": [[6.016, 4.825, 3.319], [10.061, 3.22, 8.842], [6.728, 4.73, 9.96], [9.035, 0.548, 2.422], [8.669, 7.55, 6.372], [10.241, 1.031, 7.207], [3.67, 1.794, 0.121], [8.71, 0.719, 4.864]], "O": [[8.798, 10.109, 7.015], [0.032, 4.269, 3.306], [1.971, 10.748, 1.219], [10.406, 3.555, 0.711], [3.146, 3.293, 9.172], [7.058, 6.329, 1.326], [7.913, 6.867, 3.704], [7.607, 1.648, 7.359], [8.652, 9.803, 0.229], [7.876, 8.536, 8.838], [0.06, 10.159, 4.049], [6.189, 3.048, 5.622], [10.769, 6.049, 1.355], [6.872, 0.57, 0.907], [7.049, 2.331, 3.297], [6.297, 8.973, 6.818], [0.704, 8.467, 0.426], [1.86, 7.682, 7.833], [5.32, 7.174, 10.642], [10.215, 9.753, 9.162], [1.672, 8.565, 2.754], [5.544, 6.32, 7.933], [3.238, 4.639, 2.842], [3.857, 3.501, 6.646], [9.238, 1.43, 10.723], [5.933, 3.487, 8.102], [9.571, 7.431, 10.397], [2.031, 5.17, 7.688], [4.46, 2.65, 3.873], [3.284, 8.561, 0.644], [5.787, 9.116, 1.377], [2.699, 0.63, 8.764], [7.976, 5.06, 7.62], [10.396, 7.689, 4.082], [6.569, 10.679, 3.355], [0.982, 1.911, 10.288], [4.518, 6.936, 2.265], [8.667, 4.658, 2.388], [1.947, 3.362, 4.713], [0.08, 1.77, 3.928], [9.458, 5.527, 5.379], [4.926, 4.844, 0.84], [4.802, 1.123, 7.263], [10.519, 6.132, 7.77], [4.759, 9.904, 9.022], [4.387, 0.237, 2.139], [2.415, 2.027, 2.497], [0.571, 9.697, 6.915], [0.993, 6.286, 9.915], [3.221, 9.839, 6.902], [10.534, 3.354, 5.975], [1.479, 2.599, 7.453], [1.769, 8.327, 5.237]], "Si": [[6.142, 5.789, 0.11], [9.106, 7.018, 4.778], [0.336, 3.237, 4.525], [5.233, 2.631, 6.869], [7.703, 0.866, 3.511], [7.782, 8.75, 7.171], [8.659, 0.841, 6.535], [2.548, 1.83, 9.838], [10.431, 2.561, 10.355], [4.616, 5.328, 2.404], [1.911, 9.134, 1.264], [10.085, 0.497, 3.789], [1.945, 8.883, 6.745], [0.062, 7.019, 0.081], [8.524, 0.376, 0.805], [4.721, 7.982, 1.016], [3.115, 0.978, 1.457], [5.867, 10.636, 1.887], [9.055, 8.884, 9.923], [3.963, 10.824, 8.023], [0.732, 8.685, 4.047], [7.451, 5.65, 2.744], [2.631, 3.694, 7.655], [9.154, 5.977, 6.931], [10.812, 2.619, 7.444], [1.095, 6.326, 8.295], [10.224, 4.612, 1.914], [5.949, 3.248, 4.039], [2.981, 3.155, 3.49], [6.434, 5.112, 8.338], [10.367, 10.396, 7.708]]}}, "structure_relaxed_by_dft": {"cubic_cell_side_angstrom": 10.929, "positions_angstrom": {"Mg": [[4.82, 3.346, 10.374], [5.409, 8.19, 8.416], [8.023, 3.082, 8.62]], "N": [[6.002, 4.831, 3.311], [10.042, 3.231, 8.844], [6.754, 4.729, 9.935], [9.019, 0.544, 2.422], [8.655, 7.534, 6.362], [10.21, 1.036, 7.214], [3.663, 1.795, 0.132], [8.688, 0.731, 4.863]], "O": [[8.779, 10.092, 7.0], [0.042, 4.269, 3.31], [1.949, 10.738, 1.208], [10.395, 3.532, 0.734], [3.155, 3.287, 9.15], [7.049, 6.329, 1.315], [7.897, 6.884, 3.684], [7.577, 1.645, 7.373], [8.633, 9.784, 0.229], [7.855, 8.515, 8.822], [0.074, 10.152, 4.057], [6.199, 3.049, 5.61], [10.754, 6.036, 1.358], [6.852, 0.575, 0.915], [7.029, 2.333, 3.274], [6.276, 8.962, 6.801], [0.69, 8.452, 0.413], [1.853, 7.672, 7.83], [5.311, 7.161, 10.599], [10.2, 9.711, 9.139], [1.673, 8.554, 2.738], [5.535, 6.302, 7.91], [3.222, 4.633, 2.828], [3.866, 3.481, 6.627], [9.21, 1.433, 10.701], [5.921, 3.475, 8.103], [9.544, 7.399, 10.373], [2.042, 5.159, 7.663], [4.452, 2.654, 3.866], [3.272, 8.56, 0.613], [5.779, 9.097, 1.368], [2.708, 0.628, 8.749], [7.97, 5.038, 7.591], [10.381, 7.682, 4.067], [6.556, 10.656, 3.359], [0.982, 1.899, 10.265], [4.494, 6.927, 2.232], [8.652, 4.655, 2.394], [1.946, 3.36, 4.726], [0.076, 1.773, 3.94], [9.433, 5.519, 5.345], [4.927, 4.827, 0.827], [4.809, 1.107, 7.241], [10.511, 6.109, 7.742], [4.782, 9.892, 9.022], [4.364, 0.225, 2.154], [2.398, 2.025, 2.501], [0.587, 9.7, 6.905], [0.996, 6.259, 9.9], [3.236, 9.808, 6.902], [10.504, 3.358, 5.982], [1.475, 2.59, 7.444], [1.77, 8.31, 5.231]], "Si": [[6.141, 5.781, 0.098], [9.088, 7.02, 4.762], [0.331, 3.241, 4.535], [5.248, 2.617, 6.858], [7.686, 0.87, 3.507], [7.763, 8.732, 7.157], [8.632, 0.845, 6.536], [2.552, 1.828, 9.825], [10.418, 2.559, 10.347], [4.602, 5.322, 2.39], [1.899, 9.123, 1.245], [10.068, 0.499, 3.792], [1.95, 8.867, 6.736], [0.056, 6.996, 0.078], [8.504, 0.376, 0.804], [4.707, 7.975, 0.988], [3.102, 0.976, 1.462], [5.846, 10.615, 1.892], [9.032, 8.859, 9.908], [3.976, 10.8, 8.017], [0.739, 8.673, 4.036], [7.437, 5.655, 2.737], [2.637, 3.678, 7.632], [9.143, 5.96, 6.905], [10.786, 2.623, 7.45], [1.1, 6.306, 8.279], [10.209, 4.603, 1.923], [5.941, 3.255, 4.028], [2.968, 3.154, 3.491], [6.435, 5.099, 8.315], [10.351, 10.38, 7.695]]}}, "run_times": ["melt and quench on the learned potential PET-MAD-S 1.6 (with VASP's single points, to correct its pressure), 6 runs (95 to 105 atoms): 3,363 to 9,855 s each on 4 vCPUs (AMD EPYC, Intel Xeon).", "r²SCAN+rVV10 relaxation in VASP, 6 runs (95 to 105 atoms): 232 to 525 s each on 16 vCPUs (AMD EPYC, Intel Xeon).", "r²SCAN response to a field in VASP, 4 runs (95 to 105 atoms): 604 to 1,524 s each on 16 vCPUs (AMD EPYC, Intel Xeon).", "r²SCAN response to a field in VASP (again, by damped steps, as the Born charges had missed their sum rule), 3 runs (95 to 103 atoms): 1,316 to 1,621 s each on 16 vCPUs (Intel Xeon).", "r²SCAN+rVV10 force constants in VASP, 4 runs (95 to 105 atoms): 512 to 694 s each on 16 vCPUs (Intel Xeon).", "r²SCAN+rVV10 elastic constants in VASP, 6 runs (95 to 105 atoms): 519 to 997 s each on 16 vCPUs (AMD EPYC, Intel Xeon).", "HSE06 levels in VASP, 4 runs (95 to 105 atoms): 119 to 170 s each on 16 vCPUs (AMD EPYC).", "r²SCAN optical spectrum in VASP, 4 runs (95 to 105 atoms): 492 to 1,409 s each on 16 vCPUs (AMD EPYC, Intel Xeon)."]}